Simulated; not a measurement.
{"formula": "BaPbP2O7", "space_group": "Pnma", "property": "refractive index and optical absorption", "method": {"name": "r²SCAN by independent particles, moved to HSE06's gap, without excitons, local fields, phonons or spin–orbit coupling", "program": "dft", "known_error": "In our tests on 54 crystals with direct gaps over 1.2 eV, it missed the refractive index measured below the gap by 3% on average, while Abbe numbers were about a quarter too high, and absorption near the edge was often only half the measured."}, "notes": ["If p, d or f levels of Pb form a band edge, spin–orbit coupling mixes them, which can brighten a weak or forbidden transition, though not one that parity forbids.", "The onsets share the error of HSE06's gap. In our tests on 56 compounds of Tl, Pb or Bi, HSE06 without spin–orbit coupling missed the measured gap by 0.5 eV on average, and was usually too wide.", "Coordinates of k are in the reciprocal axes of the conventional cell.", "The remaining notes are on the crystal's structure and ground state.", "The gap in r²SCAN is typically 20 to 30% too narrow, by our tests.", "With spin–orbit coupling a gap in r²SCAN is usually too narrow, so it needn't be nearer the real one than the gap without."], "caution": "Some of these results are doubtful; see the notes after them.", "structure": {"cell": {"a": 9.132, "b": 5.63, "c": 13.458}, "sites": [["Ba", "4c", 0.1582, 0.25, 0.2397], ["Pb", "4c", 0.1367, 0.25, 0.9116], ["P", "4c", 0.0429, 0.25, 0.6799], ["P", "4c", 0.2827, 0.25, 0.5342], ["O", "4c", 0.1142, 0.25, 0.5704], ["O", "4c", 0.2768, 0.25, 0.4217], ["O", "4c", 0.3785, 0.25, 0.8366], ["O", "8d", 0.0931, 0.0277, 0.735], ["O", "8d", 0.1434, 0.5261, 0.0742]], "relaxed_in": "r²SCAN", "starting_structure": "a calculated one from the Materials Project"}, "values": {"refractive_index_at_long_wavelengths": 1.73, "electronic_permittivity": 2.98, "refractive_index_at_589_nm": 1.75, "refractive_index_at_589_nm_by_polarisation": {"along a": 1.74, "along b": 1.75, "along c": 1.75}, "birefringence_at_long_wavelengths": 0.014, "birefringence_at_589_nm": 0.014, "abbe_number": 49, "onset_of_direct_absorption_at_1_per_μm_eV": 6.36, "onset_above_band_gap_eV": 0.34, "onset_of_direct_absorption_at_10_per_μm_eV": 6.51, "direct_absorption_at_589_nm_per_μm": 0, "efficiency_of_an_ideal_solar_cell_0.5_μm_thick_by_direct_absorption_percent": 0.0}, "ground_state": {"method": "r²SCAN", "program": "dft", "energy_above_hull_meV_per_atom": 0, "magnetic_order": "none"}, "notes_on_the_results": {"notes": ["Every transition is moved up by 1.05 eV, which makes the least direct gap 6.23 eV, as in HSE06. The band gap in HSE06 is 6.02 eV, and without phonons nothing is absorbed between the two.", "The transition across r²SCAN's least direct gap, at a point near k = (0.39, 0, 0.3), is weak: its Kane energy 2|p|²/m is 0.02 eV, as a mean over polarisations (0.00 along a, 0.05 along b and 0.00 along c). Several states lie at each end, and the Kane energy is summed over those at one end. The first transition at that point whose mean Kane energy is 1 eV or more lies 0.41 eV higher.", "The polarisations' onsets lie close together: their spread, from where one reaches 1 per μm to where all do, is 0.07 eV.", "Up to 13 eV, the mean ε₂, smoothed by 0.1 eV, has peaks of 4.1 at 7.9 eV and 3.1 at 12.1 eV.", "Spin–orbit coupling, which is left out, narrows the least direct gap by 0.65 eV, and may move the onsets by as much.", "The remaining notes are on the crystal's structure and ground state.", "The ground state's band edges weren't searched for again with spin–orbit coupling, so its gap with that may be too wide."]}, "run_times": {"this_property": ["HSE06 single point with band energies (44 atoms, 8 k-points, bands at 5 k-points): 22 s on 32 vCPUs (AMD EPYC).", "r²SCAN single point with independent-particle optics (44 atoms, 45 k-points, 314 bands, k·p interpolation between the k-points): 58 s on 16 vCPUs (AMD EPYC).", "r²SCAN single point with independent-particle optics (44 atoms, 45 k-points, 1 k-point for the optics, 107 empty bands): 31 s on 16 vCPUs (AMD EPYC).", "Together these used 35 vCPU-minutes."]}}